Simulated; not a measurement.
{"formula": "RuSi", "space_group": "Pm-3m", "property": "optical response and colour of a metal", "method": {"name": "r²SCAN", "program": "dft", "known_error": "In our tests on 21 metals, its reflectance near 633 nm missed the measured one by 4 percentage points in the median, but by 19 to 28 in copper, TiN and AuAl₂, and in an earlier test by 38 in VN."}, "notes": ["The spectrum is that of independent particles, without local fields or spin–orbit coupling. The free electrons' damping isn't calculated, but taken as 0.1 eV. The transitions between bands are smeared by 0.1 eV, and their lifetimes, which would smooth peaks and dips, are left out.", "A reflectance is a flat surface's at normal incidence, and the colour is that of its mirror reflection in daylight. They and ε are means over polarisations. The film is free-standing and has that mean ε, and the sunlight is AM1.5G. The sphere is far smaller than the wavelength, and a value for a range is a mean over photon energy.", "The lowest plasmon is taken as the first energy at which ε₁ rises through zero with an ε₂ under 2, or under 5 if that zero is sharp. The strongest peak of energy loss can lie far higher. Over 8 eV ε₁ often grazes zero, so the plasmon can be many eV wide, and another zero could have counted. Its energy hasn't been tested against measurement.", "The remaining notes are on the crystal's structure and ground state.", "A real form can lie above another if it is made at high pressure or temperature. DFT can also misrank two forms, as r²SCAN puts rutile above anatase, and hcp Co above bcc."], "values": {"unscreened_plasma_energy_of_free_electrons_eV": 5.8, "lowest_plasmon_eV": 23.84, "interband_onset_eV": null, "reflectance_percent": {"450 nm": 41, "550 nm": 38, "633 nm": 38, "650 nm": 38}, "permittivity_at_633_nm": {"ε1": 6.6, "ε2": 11}, "interband_ε2": {"0.5 eV": 17, "0.75 eV": 10, "1 eV": 7.5, "1.25 eV": 6.7, "1.5 eV": 8.5, "2 eV": 11, "3 eV": 14, "5 eV": 7.0}, "colour_CIELAB": {"L*": 68, "a*": 1, "b*": -3, "C*": 3}, "sunlight_absorbed_by_an_opaque_piece_percent": 48, "daylight_through_a_10_nm_film_percent": 36, "absorption_of_a_small_sphere_in_water_um2_per_um3": {"400 to 700 nm": 10, "700 to 1350 nm": 10}, "mean_interband_ε2_from_800_to_2500_nm": 9.1}, "structure": {"cell": {"a": 2.913}, "sites": [["Ru", "1a", 0, 0, 0], ["Si", "1b", 0.5, 0.5, 0.5]], "relaxed_in": "r²SCAN", "starting_structure": "a calculated one from the Materials Project"}, "ground_state": {"method": "r²SCAN", "program": "dft", "energy_above_hull_meV_per_atom": 10, "magnetic_order": "none"}, "notes_on_the_results": {"notes": ["The DFT code found the electrons' ground state again for the spectrum, with its own PAW datasets, at the structure that an earlier build had relaxed. The spectrum's ε₁ includes, at each photon energy, the part from the empty bands above those that are summed, and from the atoms' cores where their datasets allow that.", "The mean ε₁ first rises through zero at 1.42 eV, but with an ε₂ of 8.8 that is too damped to count as a plasmon. The lowest zero that is sharp, or has little loss, is the plasmon at 23.84 eV.", "Up to 8 eV, the mean ε₂ of the transitions between bands has a local peak of 22 at 3.3 eV. It is already over 1 at 0.3 eV, the lowest energy that is looked at, so no onset is given. A clear window, in which it stays under 1 just above the plasmon, is looked for only where the plasmon lies under 5 eV.", "Between 0.5 and 5 eV, a small sphere of it in water absorbs with its most prominent peak at 4.28 eV, where its cross-section for each volume is 42 μm² per μm³ and ε is −0.67 + 10i. By 5 eV that cross-section has risen further, to 66. The sphere's plasmon needs ε₁ near −3.5 and a small ε₂.", "The remaining notes are on the crystal's structure and ground state.", "The crystal lies 10 meV per atom above another structure of this formula, one from the Materials Project in space group P2_13."]}, "run_times": {"this_property": ["r²SCAN single point with independent-particle optics (2 atoms, 2,916 k-points, 15 empty bands, k·p interpolation between the k-points): 12 s on 16 vCPUs (Intel Xeon)."]}}